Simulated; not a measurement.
{"formula": "Rb2HfBr4Cl2", "space_group": "C2/m", "property": "band gap under pressure", "method": {"name": "r²SCAN+rVV10, from cells of slightly less and more volume with the shape and atoms relaxed, at 0 K", "program": "dft", "known_error": "In our tests of r²SCAN on nine mostly stiff crystals without moments, the gap's dE/d ln V was on average 1.0 eV from the measured one and its dE/dP 7 meV per GPa, though a soft crystal's error per GPa can be many times that."}, "notes": ["The slopes leave out spin–orbit coupling, which can change them.", "The remaining notes are on the crystal's structure and ground state.", "The gap of a halide in r²SCAN+rVV10 is typically 25 to 35% too narrow, by our tests."], "caution": "Some of these results are doubtful; see the notes after them.", "values": {"gap_slope_with_pressure_meV_per_GPa": -78.9, "gap_slope_with_log_volume_eV": 1.32, "least_direct_gap_slope_with_log_volume_eV": 1.34, "hydrostatic_bulk_modulus_GPa": 16.7}, "structure": {"cell": {"a": 12.588, "b": 7.437, "c": 7.541, "beta": 127.01}, "sites": [["Rb", "4i", 0.2486, 0, 0.7651], ["Hf", "2a", 0, 0, 0], ["Br", "8j", 0.0187, 0.2479, 0.2636], ["Cl", "4i", 0.2409, 0, 0.2076]], "relaxed_in": "r²SCAN+rVV10", "starting_structure": "a calculated one from the Alexandria database"}, "ground_state": {"method": "r²SCAN+rVV10", "program": "dft", "energy_above_hull_meV_per_atom": 1, "band_gap_eV": 3.58, "band_gap_with_spin_orbit_eV": 3.5, "magnetic_order": "none"}, "notes_on_the_results": {"notes": ["With 2% less and more volume (steps of 0.02 in ln V), and the shape and atoms relaxed, the pressure changes by +0.35 and −0.31 GPa, which is a bulk modulus of 16.7 GPa. Each 1% of volume changes a by 0.35%, b by 0.30% and c by 0.33%, and the angles too.", "The r²SCAN+rVV10 gap changes by −28 meV when squeezed and by +25 meV when stretched, so dE/d ln V is 1.32 eV and dE/dP is −78.9 meV per GPa.", "The gap stays direct, so the least direct gap has nearly the same slope.", "Its elastic constants didn't settle whether the structure is mechanically stable, and these results are for it with its symmetry kept."]}, "run_times": {"this_property": ["r²SCAN+rVV10 relaxation in a fixed cell, 9 runs (9 atoms, 5×5×5 k-mesh): from 6 s to 23 s (both of those: 1 step) on 16 vCPUs (Intel Xeon), summing to 2.0 min.", "r²SCAN+rVV10 single point with band energies, 3 runs (9 atoms): from 13 s (3×3×3 k-mesh, bands at 25 k-points) to 16 s (36 k-points, bands at 24 k-points) on 4 vCPUs (Intel Xeon), summing to 43 s.", "Together these used 36 vCPU-minutes."]}}